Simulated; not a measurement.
{"formula": "CeB4", "space_group": "P4/mbm", "property": "relaxed structure and ground state", "method": {"name": "PBE+D3", "program": "dft", "in_general": "The crystal is relaxed with density functional theory in a plane-wave PAW code, using PBE+D3, with spin. That is PBE, a GGA functional, with the D3(BJ) correction for dispersion forces. DFT starts from a learned potential's guess (PET-MAD or PET-OMat) where that lies near the starting structure, and from the starting structure too where the guess goes far. A few collinear magnetic orders are tried wherever a moment survives, and the relaxation keeps the starting symmetry unless such an order lowers it. All this is at 0 K, for perfectly ordered crystals, without zero-point energy, spin–orbit coupling or a Hubbard U."}, "notes": ["Ce's 4f electrons are in the valence. Functionals often place such levels poorly, and we haven't tested PBE+D3 on them."], "values": {"volume_Å3_per_atom": 10.23, "density_g_per_cm3": 5.95, "formation_energy_eV_per_atom": -0.644, "band_gap_eV": 0.0, "magnetic_order": "none"}, "structure": {"cell": {"a": 7.116, "c": 4.042}, "sites": [["Ce", "4g", 0.1865, 0.6865, 0], ["B", "4e", 0, 0, 0.202], ["B", "4h", 0.4122, 0.9122, 0.5], ["B", "8j", 0.0389, 0.1764, 0.5]], "relaxed_in": "PBE+D3", "starting_structure": "a measured one from the Crystallography Open Database", "before_relaxation": {"space_group": "P4/mbm", "cell": {"a": 7.203, "c": 4.101}, "sites": [["Ce", "4g", 0.1855, 0.6855, 0], ["B", "4e", 0, 0, 0.202], ["B", "4h", 0.412, 0.912, 0.5], ["B", "8j", 0.0388, 0.1745, 0.5]]}}, "measured": ["Measured at an unlisted temperature: a = 7.203 Å and c = 4.101 Å (Zeitschrift für Naturforschung B 62, 896, 2007; COD 7209492). The relaxed volume is 3.8% smaller. In the measured cell, the relaxed fractional coordinates put every atom within 0.02 Å of its measured place."], "notes_on_the_results": {"notes": ["Relaxed CeB₄: space group P4/mbm, 20 atoms in the primitive cell, 10.23 Å³ per atom, 5.95 g/cm³", "Neighbours: Ce has 18 B at 2.72 to 3.04 Å and 5 Ce (4 at 3.67 and 1 at 3.75 Å). B1 has 5 B (1 at 1.63 and 4 at 1.76 Å) and 4 Ce at 2.72 Å. B2 has 3 B (2 at 1.71 and 1 at 1.77 Å) and 6 Ce (4 at 2.90 and 2 at 3.04 Å). B3 has 5 B (1 at 1.71, 2 at 1.76 and 2 at 1.82 Å) and 4 Ce (2 at 2.76 and 2 at 2.81 Å).", "Formation energy: −0.644 eV per atom, from fcc Ce (space group Fm-3m) and α-rhombohedral B (space group R-3m).", "Magnetism: no moments. No lower state came from starting with parallel or opposed spins. The first, coarse run had moments, which died in the relaxation.", "Band gap (PBE+D3): none, so it is a metal. The density of states at the Fermi level, averaged over about 0.1 eV, is 0.62 per eV per atom."]}, "run_times": {"this_calculation": ["PBE+D3 single point, 8 runs (20 atoms): from 4 s (160 k-points, light settings) to 77 s (160 k-points, spin-polarised, light settings) on 4 vCPUs (AMD EPYC), summing to 3.3 min.", "PBE+D3 single point, 3 runs (40 atoms, 96 k-points, spin-polarised, light settings): 12 to 18 s each on 16 vCPUs (AMD EPYC), summing to 44 s.", "PBE+D3 relaxation, 2 runs (20 atoms, 180 k-points, spin-polarised, 7 steps): 26 to 47 s each on 16 vCPUs (AMD EPYC).", "PBE+D3 single point with band energies (20 atoms, 216 k-points, bands at 128 k-points): 10 s on 16 vCPUs (AMD EPYC).", "s-dftd3, D3 dispersion energies at several volumes (20 atoms): 1 s on 4 vCPUs (AMD EPYC).", "Together these used 47 vCPU-minutes."]}}